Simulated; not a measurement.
{"formula": "V2MoF8", "space_group": "C2/m", "property": "orbital make-up of the electronic states", "method": {"name": "r²SCAN+U (U = 1 eV on V and 2.7 eV on Mo), with Löwdin's projections of the states", "program": "our DFT code", "known_error": "In our tests on eleven compounds of Cr to Ni, VASP's U, which acts on other orbitals than our DFT code's, gave the d states 1 to 9 points more of the valence edge, in one made the lowest empty state another band's, and moved the d states' centre up by up to 0.4 eV and the anion's p down by up to 0.6 in the five where those were compared, while another choice of orbitals often changes a share by 10 to 60% of itself."}, "notes": ["Our DFT code projects the states on free atoms' orbitals, made orthogonal by Löwdin's method, and our own script averages over energy, so counts and shares are approximate.", "A shell's centre is the mean energy of the middle 80% of its filled states, over all its element's atoms, and its marks are the means around their 10% and 90% points. Its count includes its share of the bonds, so a formally empty shell has one too.", "What a shell has below the lowest energy that is counted, as in the 2s bands of N, O and F, is left out, so its count can be short.", "Energies are from the Fermi level, and states are counted down to −12 eV. A shell may have gaps between its marks, so its centre is a mean and needn't be a level. Weight in a distant band can pull a mark far out, and the centre too.", "The U lowers the filled states of the shell that it acts on and raises the empty ones, so these figures depend on its size.", "Densities of states are of both spins, and are converged to about 5%, except beside narrow peaks and in dips. Those at the Fermi level are averaged over about 0.1 eV, so beside a steep edge they take in its tail.", "The rest of the states lies in shells that aren't named, such as most elements' outer s, or in no orbital, as between the atoms. Most metals' empty p shells aren't projected on, so their neighbours' counts and shares take in part of that weight.", "The remaining notes are on the crystal's structure and ground state.", "r²SCAN+U can choose the wrong magnetic order, or give one to a crystal that really has none."], "caution": "The crystal's structure or ground state is in some doubt; see the notes after the results.", "values": {"filled_shells": {"V 3d": {"electrons_per_atom": 3.1, "centre_eV": -2.34, "lower_mark_eV": -7.4, "upper_mark_eV": -0.3}, "Mo 4d": {"electrons_per_atom": 3.8, "centre_eV": -4.03, "lower_mark_eV": -7.7, "upper_mark_eV": -1.8}, "F 2p": {"electrons_per_atom": 5.6, "centre_eV": -6.3, "lower_mark_eV": -7.8, "upper_mark_eV": -4.9}}, "states_at_the_fermi_level_per_eV_per_atom": 0.7, "mean_states_per_eV_per_atom_in_ranges_from_the_fermi_level": {"−1.5 to 0 eV": 0.3, "−0.3 to 0 eV": 0.3, "0 to 0.3 eV": 0.3, "0 to 1.5 eV": 0.061}, "shares_at_the_fermi_level_percent": {"V 3d": 87, "F 2p": 11, "Mo 4d": 1, "the rest": 1}, "states_at_the_fermi_level_per_eV_per_atom_of_its_element": {"V 3d": 3.35, "Mo 4d": 0.099, "F 2p": 0.1}}, "structure": {"cell": {"a": 9.659, "b": 6.962, "c": 4.182, "beta": 90.98}, "sites": [["V", "4i", 0.38, 0, 0.7494], ["Mo", "2a", 0, 0, 0], ["F", "4i", 0.18, 0, 0.7447], ["F", "4i", 0.4068, 0, 0.2477], ["F", "8j", 0.1013, 0.2192, 0.243]], "relaxed_in": "r²SCAN+U (U = 1 eV on V and 2.7 eV on Mo)", "starting_structure": "a calculated one from the Alexandria database"}, "ground_state": {"method": "r²SCAN+U", "program": "our DFT code", "energy_above_hull_meV_per_atom": 70, "magnetic_order": "antiferromagnetic", "kind_of_order_is_decided_in_this_method": false}, "notes_on_the_results": {"notes": ["Within 1.5 eV of the Fermi level the density of states, per eV and atom and averaged over about 0.1 eV, is highest (1.21) at −1.05 eV. It stays above half of that from −1.13 to −0.93 eV. Within 1.5 eV of the Fermi level it is lowest (0.000) at +1.30 eV.", "The remaining notes are on the crystal's structure and ground state.", "The lowest calculated mixture of competing phases rests on the fitted energy of Mo, with which that metal's compounds are usually off by 0.1 eV for each of its atoms, and seldom by over 0.3. Alloys and other metal-rich compounds of Mo are left out in r²SCAN+U, and one of them might lower the mixture.", "The magnetic order is undecided, since the lowest states are too close to rank with confidence.", "The electrons with a U may settle in several states, and this is the lowest that a search found in this cell.", "The ground state's Fermi level lies less than 0.1 eV above a gap of about 0.9 eV, with 2 electrons between them for every 22 atoms, and about 0.1 eV below a gap of about 2.4 eV, with 2 holes between them for every 22 atoms.", "The crystal comes out as a metal with its U, which suits insulators: a U favours moments, and an order of charges or orbitals that would open a gap can be missed."]}, "run_times": {"this_property": ["Our DFT code, r²SCAN+U single point with density of states (22 atoms, 245 k-points, 1,152-point k-mesh for the density of states, spin-polarised): 97 s on 16 vCPUs (AMD EPYC)."]}}